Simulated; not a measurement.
{"formula": "FeNi6Pd2", "space_group": "C2/m", "property": "magnetic moments under pressure", "method": {"name": "r²SCAN, from cells of slightly less and more volume with the shape and atoms relaxed, at 0 K", "program": "dft", "known_error": "In our tests of r²SCAN on three strongly magnetic metals, the net moment's fall with pressure was within 12% of the measured one in two of them, but three times too small in YFe₂, and in 29 crystals whose d ln m/d ln V was 1 or more, another meta-GGA found no magnetic order in half, and typically differed by a factor of two in the rest."}, "notes": ["The remaining notes are on the crystal's structure and ground state.", "r²SCAN puts the magnetic metals Cr, Fe and Co too low in energy beside many of their compounds, so one that has been made can seem unstable, most of all where that element is among its competing phases.", "r²SCAN can give a metal moments that are too large, or that the real one lacks, and can choose the wrong order."], "structure": {"cell": {"a": 10.858, "b": 3.58, "c": 5.737, "beta": 108.4}, "sites": [["Fe", "2a", 0, 0, 0], ["Ni", "4i", 0.1202, 0, 0.6824], ["Ni", "4i", 0.2254, 0, 0.3254], ["Ni", "4i", 0.3305, 0, 0.0012], ["Pd", "4i", 0.4425, 0, 0.6697]], "relaxed_in": "r²SCAN", "starting_structure": "a calculated one from the Alexandria database"}, "values": {"log_moment_slope_with_log_volume": 0.52, "hydrostatic_bulk_modulus_GPa": 202}, "ground_state": {"method": "r²SCAN", "program": "dft", "energy_above_hull_meV_per_atom": 50, "magnetic_order": "ferromagnetic"}, "notes_on_the_results": {"notes": ["With 2% less and more volume (steps of 0.02 in ln V), and the shape and atoms relaxed, in the same magnetic order, the pressure changes by +4.24 and −3.84 GPa, which is a bulk modulus of 202 GPa. Each 1% of volume changes a by 0.35%, b by 0.33% and c by 0.32%, and the angles too.", "The integral of the spin density's size, which is 1.08 μB per atom, changes by −1.06% when squeezed and by +1.02% when stretched, so d ln m/d ln V is 0.52. The net moment changes by −0.067 and +0.063 μB per formula unit."]}, "run_times": {"this_property": ["r²SCAN relaxation in a fixed cell, 7 runs (9 atoms, 972 k-points, spin-polarised): from 52 s (1 step) to 1.8 min (4 steps) on 16 vCPUs (Intel Xeon), summing to 9.3 min."]}}